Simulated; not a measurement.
{"formula": "Ti3SiC2", "space_group": "P6_3/mmc", "property": "sound speeds, the Debye temperature, and rough estimates of the thermal conductivity", "method": {"name": "Christoffel's equation for sound, starting from the crystal as relaxed in PBEsol", "program": "dft", "run_in": "PBEsol", "by_quantity": ["Debye temperature, longitudinal speed of sound, transverse speed of sound: PBEsol, from the elastic constants"], "in_general": "The elastic constants, from strained cells in the ground state's own method, give the speeds and the Debye temperature. Cahill's model gives the conductivity of a glass, and Slack's formula a rough one for the crystal, with no scattering calculated and the anharmonicity guessed from Poisson's ratio. In our test on 51 measured crystals, with r²SCAN's elastic constants, Slack's was typically off by a factor of 2.6, either way. The ground state's own program gives the stresses. Our own scripts fit the elastic constants to them, and apply the published formulas."}, "values": {"longitudinal_sound_speed_of_a_polycrystal_in_km/s": 9.27, "shear_sound_speed_of_a_polycrystal_in_km/s": 5.69, "Debye_mean_of_the_sound_speeds_in_km/s": 6.28, "highest_sound_speed_in_any_direction_in_km/s": 9.42, "lowest_sound_speed_in_any_direction_in_km/s": 5.4, "acoustic_impedance_of_a_polycrystal_in_MRayl": 42.8, "Debye_temperature_from_the_elastic_constants_in_K": 822, "least_lattice_thermal_conductivity_at_300_K_by_Cahill's_model_in_W/(m_K)": 1.53, "lattice_thermal_conductivity_at_300_K_by_Slack's_formula_in_W/(m_K)": null}, "structure": {"cell": {"a": 3.043, "c": 17.577}, "sites": [["Ti", "2a", 0, 0, 0], ["Ti", "4f", "1/3", "2/3", 0.1348], ["Si", "2b", 0, 0, 0.25], ["C", "4f", "1/3", "2/3", 0.5722]], "relaxed_in": "PBEsol", "starting_structure": "a measured one from the Crystallography Open Database"}, "notes_on_the_results": {"notes": ["Sound, from the elastic constants by the DFT code's PBEsol: in a polycrystal 9.27 km/s lengthwise and 5.69 in shear, from a bulk modulus of 197 GPa, a shear modulus of 149 GPa and a density of 4.61 g/cm³. Its acoustic impedance is 42.8 MRayl.", "The three waves' speeds in km/s are 9.16, 5.96 and 5.62 along a; 8.97, 5.96 and 5.96 along c. Over all directions they range from 5.40 to 9.42.", "Debye temperature: 822 K, from a mean speed of 6.28 km/s, which is over the single crystal's directions and weights the slowest waves most.", "Cahill's model gives 1.53 W/(m K) at 300 K for the conductivity that its lattice would have as a glass, which is roughly the least that it could have.", "In PBEsol it is a metal, whose electrons carry and scatter heat, so Slack's estimate is left out."]}, "run_times": {"this_calculation": ["PBEsol relaxation in a fixed cell for the elastic constants, 4 runs (12 atoms, 1,936 k-points): from 11 s (4 steps) to 66 s (5 steps) on 16 vCPUs (AMD EPYC), summing to 2.0 min."]}}